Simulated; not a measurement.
{"formula": "Li4NiCo3(PO4)4", "space_group": "Pm", "property": "magnetic ground state among collinear orders", "method": {"name": "r²SCAN+U (U = 2.4 eV on Ni and 2.3 eV on Co)", "program": "dft", "known_error": "On oxides and halides with a U in our tests, it told rightly whether a magnet has a net moment or is an antiferromagnet in 158 of 184, missed measured ordered moments by 0.3 μB on average, and gave an order to 10 of 11 that really have none. Its competing phases and elements may have used any of our builds. Put on one zero, their energies agreed within 0.13 meV per atom in nine of ten, but about one magnetic run in fifty ended in another state."}, "notes": ["The moments are spins alone, and a site's is that within a sphere whose radius is about 0.4 of its atom's shortest bond.", "A label such as Co1 counts that element's sites, in the structure's order.", "In our tests on oxides, the gap in r²SCAN with a U missed measured ones by 0.5 eV on average, and was about as often too wide as too narrow."], "caution": "Some of these results are doubtful; see the notes after them.", "structure": {"cell": {"a": 4.697, "b": 5.908, "c": 10.141, "beta": 90.03}, "sites": [["Li", "2c", 0, 0.2489, 0], ["Li", "2c", 0.4994, 0.2508, 0.4984], ["Ni", "1a", 0.5185, 0, 0.2211], ["Co", "1a", 0.9814, 0, 0.7185], ["Co", "1b", 0.0211, 0.5, 0.2773], ["Co", "1b", 0.4793, 0.5, 0.78], ["P", "1a", 0.0848, 0, 0.401], ["P", "1a", 0.4181, 0, 0.9059], ["P", "1b", 0.5847, 0.5, 0.0926], ["P", "1b", 0.9162, 0.5, 0.5928], ["O", "1a", 0.2056, 0, 0.5423], ["O", "1a", 0.2966, 0, 0.0473], ["O", "1a", 0.7415, 0, 0.9013], ["O", "1a", 0.7605, 0, 0.3972], ["O", "1b", 0.24, 0.5, 0.5959], ["O", "1b", 0.261, 0.5, 0.0953], ["O", "1b", 0.7091, 0.5, 0.9518], ["O", "1b", 0.7934, 0.5, 0.4517], ["O", "2c", 0.2247, 0.2059, 0.3297], ["O", "2c", 0.2785, 0.2058, 0.8341], ["O", "2c", 0.7225, 0.2926, 0.1633], ["O", "2c", 0.7782, 0.2934, 0.6639]], "relaxed_in": "r²SCAN+U (U = 2.4 eV on Ni and 2.3 eV on Co)", "starting_structure": "a calculated one from the Materials Project"}, "values": {"magnetic_order": "ferrimagnetic", "kind_of_order_is_decided_in_this_method": true, "net_moment_μB_per_formula_unit": 1.0, "magnetisation_T": 0.041, "site_moments_μB": {"Ni": -1.73, "Co1": -2.62, "Co2": 2.62, "Co3": 2.62}, "list_of_orders": [{"order": "the ground state's order (spins opposed in all of the Co2–Ni pairs at 3.82 Å, all of the Co3–Ni pairs at 5.36 Å, all of the Co1–Co2 pairs at 5.36 Å and none of the Co2–Co3 pairs at 5.53 Å)", "energy_meV_per_magnetic_atom": -8.5}, {"order": "spins opposed in all of the Co2–Ni pairs at 3.82 Å, none of the Co3–Ni pairs at 5.36 Å, all of the Co1–Co2 pairs at 5.36 Å and none of the Co2–Co3 pairs at 5.53 Å", "energy_meV_per_magnetic_atom": -7.1}, {"order": "spins opposed in all of the Co2–Ni pairs at 3.82 Å, all of the Co3–Ni pairs at 5.36 Å, none of the Co1–Co2 pairs at 5.36 Å and all of the Co2–Co3 pairs at 5.53 Å", "energy_meV_per_magnetic_atom": -7.1}, {"order": "Co opposed to Ni (spins opposed in all of the Co2–Ni pairs at 3.82 Å, all of the Co3–Ni pairs at 5.36 Å, none of the Co1–Co2 pairs at 5.36 Å and none of the Co2–Co3 pairs at 5.53 Å)", "energy_meV_per_magnetic_atom": -4.0}, {"order": "parallel spins", "energy_meV_per_magnetic_atom": 0}]}, "ground_state": {"method": "r²SCAN+U", "program": "dft", "energy_above_hull_meV_per_atom": 0}, "notes_on_the_results": {"notes": ["By their coarse meshes of k-points, the list's energies can be several meV off.", "Spins are opposed in all of the Co2–Ni pairs at 3.82 Å and in all of the Co1–Co3 pairs at 3.83 Å.", "This is the lowest state found from 34 collinear starts. The list's distances and energies, per Ni or Co atom, are from rougher runs with fewer k-points, on the structure relaxed from parallel spins. With the full k-points, and relaxed only where that promised a gain, this state lies 8.5 meV per Ni or Co atom below parallel spins. Relaxing this order promised next to no gain, so its structure is the one to which the parallel start relaxed. The list leaves out further states, from −6.5 up.", "The electrons with a U may settle in several states, and this is the lowest that a search found in this cell."]}}